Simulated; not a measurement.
{"formula": "MgFe2O4", "space_group": "Imma", "property": "the paramagnet's gap, local moments and mass enhancement, from its d electrons' repulsion", "method": {"name": "DFT+DMFT, starting from the crystal as relaxed in r²SCAN+U (U = 2.5 eV on Fe)", "program": "w2dynamics 1.1.5; Quantum ESPRESSO 7.5; TRIQS 4.0.2", "settings": {"double_counting": "following", "kelvin": 600, "anion_u": true}, "run_in": "PBEsol+DMFT at 600 K", "by_quantity": ["band gap: PBEsol+DMFT at 600 K, paramagnetic"], "in_general": "Dynamical mean-field theory solves open d shells' density–density repulsion by quantum Monte Carlo, without magnetic order, spin–orbit coupling or correlations between atoms. It starts from DFT, with a fixed U lowering anions' p levels. U is from linear response (±0.5 eV), and J 70% of the atom's. Gaps are mostly within 1 eV of measurement (Fe₂O₃'s is nearly doubled), γ within about threefold. Some Mott insulators stay metallic. Its bands are r²SCAN's, or PBEsol's if that loop fails, lets a d count run away or loses a high spin. In our tests its gaps on r²SCAN's and PBEsol's bands differed by up to about 0.8 eV, either way. On r²SCAN's its γ was lower in 9 of 10 metals, typically by 15%, and so further below measurement in 8. On r²SCAN's bands over a third of the high-spin oxides of Mn, Fe and Co didn't settle, and so got no values. On PBEsol's, the fluoride MnF₂'s gap is 2 to 4 eV too narrow. Quantum ESPRESSO gives the bands and U. TRIQS gives the orbitals and lattice sums, and w2dynamics the Monte Carlo, which TRIQS repeats. Our own scripts run the loop, fit the self-energy, and derive gaps, masses and γ.", "caveats": ["A broad band may give none, though it holds many states. The gap is found from a self-energy that is continued from imaginary frequencies, so gaps that differ by under about 0.4 eV may differ only by noise.", "Hund's coupling, the double counting and the use of a U on anions were chosen here to suit measured gaps, masses and heat capacities, perhaps including this crystal's.", "The real crystal is a cubic spinel that is mostly inverse, with Mg and Fe mixed on the octahedral sites. This is an ordered model of the wholly inverse one, in Imma, whose a and b axes lie at 45° to the cube's."]}, "values": {"paramagnet's_state_by_DMFT_(insulator_semimetal_bad_metal_damped_metal_or_Fermi_liquid)": "insulator", "paramagnet's_gap_by_DMFT_in_eV": 4.1, "magnetic_ions'_share_of_the_states_at_the_poorer_edge_of_the_gap_by_DMFT_taken_as_0_if_there_is_no_gap_or_a_wide_band_sets_it_in_%": 40, "mass_enhancement_by_DMFT": null, "electronic_heat_capacity_coefficient_γ_by_DMFT_per_formula_unit_in_mJ/(mol_K²)": null, "paramagnet's_largest_lasting_local_moment_along_one_axis_by_DMFT_in_μB": 4.7, "largest_instantaneous_local_moment_along_one_axis_by_DMFT_in_μB": 4.74}, "structure": {"cell": {"a": 5.928, "b": 5.93, "c": 8.367}, "sites": [["Mg", "4a", 0, 0, 0], ["Fe", "4c", 0.25, 0.25, 0.25], ["Fe", "4e", 0, 0.25, 0.6194], ["O", "8h", 0, 0.0133, 0.2483], ["O", "8i", 0.2406, 0.25, 0.0117]], "relaxed_in": "r²SCAN+U (U = 2.5 eV on Fe)", "starting_structure": "a guess, made by putting its elements into the structure of NiFe2O4 from the Materials Project"}, "notes_on_the_results": {"notes": ["DFT+DMFT of the paramagnet at 600 K, by w2dynamics and TRIQS on Quantum ESPRESSO's PBEsol bands without spin. The p levels are lowered by a fixed U, from linear response in other compounds: 8 eV on O. The d shells have U from linear response and J at 70% of the free atom's: 7.3 and 0.82 eV for Fe1; 7.3 and 0.82 eV for Fe2. r²SCAN's bands were tried first, but the loop didn't settle in two runs.", "The paramagnet is an insulator, with a gap of 4.1 eV, where the bands have none. In their nearest 0.5 eV, the main bodies of states are 38% Fe1 d and 2% Fe2 d on the filled side and 26% Fe1 d and 69% Fe2 d on the empty one.", "Fe1's d shell holds 5.27 electrons with its share of the bonds (6.19 in the bands), and that number fluctuates by ±0.49. Electrons in each orbital, lowest level first (x lies along a, and z at right angles to a and b): t₂g (dxz) 1.03; t₂g (dx²−y²) 1.03; t₂g (dyz) 1.03; eg (dxy) 1.09; eg (dz²) 1.10.", "Fe1's moment is 4.74 μB at any instant, as a root mean square along one axis, and 4.71 μB of that lasts rather than being screened. Its d states peak at about −4.6, −2.3, +2.4 and +3.0 eV from the middle of the gap.", "Fe2's d shell holds 5.29 electrons with its share of the bonds (6.10 in the bands), and that number fluctuates by ±0.50. Electrons in each orbital, lowest level first (x lies along a, and z at right angles to a and b): e (dxy) 1.03; e (dz²) 1.04; t₂ (dyz) 1.07; t₂ (dx²−y²) 1.07; t₂ (dxz) 1.07.", "Fe2's moment is 4.72 μB at any instant, as a root mean square along one axis, and 4.70 μB of that lasts rather than being screened. Its d states peak at about −3.3 and +2.3 eV from the middle of the gap. Peaks that lie over 1 eV away are rough, and may merge. A broad band may give none, though it holds many states. The gap is found from a self-energy that is continued from imaginary frequencies, so gaps that differ by under about 0.4 eV may differ only by noise."]}, "run_times": {"this_calculation": ["Quantum ESPRESSO, DFPT@PBEsol linear-response Hubbard U with its ground state (14 atoms, 2 perturbed atoms, coarse k- and q-meshes): 37 min on 16 vCPUs (Intel Xeon)."]}}